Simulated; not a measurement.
{"material": "amorphous Si₅₆Al₂₆Zr₁₈ oxynitride with 48% N", "family": "silicate glasses and oxynitrides", "design": {"base": "Si", "second": "Zr", "second_percent": 18, "third": "Al", "third_percent": 26, "fourth": null, "fourth_percent": 0, "nitrogen": 48}, "nominal_atomic_percent": {"Al": 10.37, "N": 28.86, "O": 31.27, "Si": 22.33, "Zr": 7.18}, "method": "One cell of this glass, which learned potentials quenched from the melt and DFT then relaxed. One cell's values scatter about the glass's. Springs kept the hot anions from pairing. So fast a quench leaves more disorder than a real glass has, and the composition may really crystallise or unmix. VASP then calculated the cells in r²SCAN+rVV10 at one k-point, without spin. A cell counts as relaxed if no force is over 0.15 eV/Å. A learned potential proposes how the ions follow a strain or a field, and directions in which it slides are pinned. That can leave one cell's modulus a fifth too high. The moduli are Voigt's averages, an upper bound. Neighbours are counted within 1.32 times the cation's usual distance to its three nearest anions, and their means are over the cations. The mean bond length averages each kind of bond's median. The formation energy is from the elements' crystals and molecules, whose runs had their own cutoff and k-meshes, with no correction. The electrons' responses are plain r²SCAN's. The spectrum is of independent electrons on a finer mesh, with the empty bands raised by HSE06's shift. Tauc's line is fitted where α is 30,000 to 200,000 per cm, and no gap is given where it ends well below the cells' lowest transitions. The index is at 633 nm, from ε∞ in a finite field, with that spectrum's dispersion.", "check_against_measurements": {"summary": "Against measurements on dense films and bulk glasses of oxides and oxynitrides, this method's mean error, and its root-mean-square error in a change, were: density 1% low and 5% (45 cases); Young's modulus 18% low and 21% (29 cases); index 1% high and 3% (34 cases); dielectric constant κ 3% low and 37% (76 cases); Tauc gap 13% low and 23% (31 cases, and 1 with no value). Over amorphous materials of all sorts, they were 1% high and 2% for 50 bond lengths, and 1% high and 13% for 53 coordination numbers. No formation energy or thermal conductivity was compared.", "properties": {"density": {"bar": "met", "least_change_taken_as_resolved": "12%"}, "Young's modulus": {"bar": "missed, with an error in a change of 21% (23% among films), against a bar of 11% and 64% for predicting no change", "least_change_taken_as_resolved": "26%"}, "refractive index": {"bar": "missed, with an error in a change of 4.1% among films, against a bar of 3.5% and 19% for predicting no change", "least_change_taken_as_resolved": "7%"}, "dielectric constant κ": {"bar": "missed, with an error in a change of 37% (45% among films), against a bar of 15% and 90% for predicting no change", "least_change_taken_as_resolved": "45%"}, "Tauc gap": {"bar": "missed, with an error in a change of 23%, against a bar of 9% and 39% for predicting no change", "least_change_taken_as_resolved": "26%"}, "mean bond length": {"bar": "missed, with an error in a change of 2.7% among films, against a bar of 2% and 22% for predicting no change", "least_change_taken_as_resolved": "4%"}, "mean coordination number": {"bar": "missed, with an error in a change of 13% (15% among films), against a bar of 10% and 69% for predicting no change", "least_change_taken_as_resolved": "17%"}}}, "atoms_in_the_cell": {"Al": 11, "N": 29, "O": 31, "Si": 22, "Zr": 7}, "density_g_per_cm3": 3.363, "youngs_modulus_gpa": 172.25, "mean_coordination": 4.45, "mean_bond_length_angstrom": 1.852, "formation_energy_ev_per_atom": -2.156, "static_dielectric_constant": 11.214, "refractive_index": 1.94, "tauc_gap_ev": 3.519, "bulk_modulus_gpa": 127.702, "shear_modulus_gpa": 67.539, "electronic_dielectric_constant": 3.641, "hse06_gap_between_levels_at_gamma_ev": 4.038, "failures": [], "structure_from_the_learned_potential": {"cubic_cell_side_angstrom": 10.668, "positions_angstrom": {"Al": [[0.206, 7.021, 8.483], [9.637, 9.913, 3.088], [10.314, 4.681, 7.639], [1.793, 3.052, 1.274], [2.874, 6.723, 7.291], [3.556, 3.853, 9.091], [2.708, 8.799, 9.664], [4.065, 0.125, 0.652], [7.812, 5.939, 7.688], [9.882, 4.861, 1.139], [9.278, 2.197, 1.662]], "N": [[8.739, 3.724, 7.71], [7.377, 2.182, 9.608], [9.628, 6.372, 7.185], [10.069, 9.095, 7.369], [4.121, 7.868, 6.591], [6.428, 7.699, 3.513], [2.661, 2.468, 8.168], [8.957, 1.115, 7.51], [9.265, 8.897, 1.526], [5.903, 4.902, 3.347], [4.719, 9.186, 1.534], [5.739, 6.644, 0.666], [4.573, 8.5, 9.563], [1.138, 4.713, 4.18], [3.949, 8.917, 3.978], [2.004, 7.382, 8.745], [9.751, 7.731, 9.749], [8.071, 5.42, 1.582], [6.084, 3.978, 0.813], [7.698, 2.661, 2.656], [8.797, 10.173, 9.387], [9.326, 3.129, 5.053], [1.464, 8.472, 0.461], [7.592, 5.198, 9.422], [9.386, 5.986, 4.277], [7.341, 1.638, 5.418], [3.046, 3.007, 5.453], [3.478, 5.603, 4.266], [5.59, 9.948, 6.029]], "O": [[8.649, 0.7, 0.996], [3.369, 4.877, 10.517], [1.281, 7.539, 3.794], [0.954, 4.447, 0.811], [1.532, 6.685, 6.06], [7.519, 7.87, 8.124], [0.751, 0.607, 8.786], [9.304, 3.436, 0.087], [9.183, 8.689, 4.245], [10.563, 6.552, 1.262], [5.113, 3.231, 9.148], [2.993, 10.614, 5.941], [5.209, 1.364, 0.471], [6.421, 10.396, 3.537], [3.031, 3.521, 2.524], [0.452, 5.316, 9.095], [9.972, 3.795, 2.596], [0.801, 3.839, 6.731], [2.416, 2.156, 10.62], [0.597, 1.768, 1.795], [9.328, 0.902, 3.494], [3.023, 10.608, 9.719], [4.727, 1.311, 4.502], [0.738, 9.94, 2.972], [6.596, 5.943, 6.421], [3.152, 4.899, 7.565], [1.994, 1.333, 3.982], [2.977, 6.701, 1.691], [6.372, 10.663, 8.431], [2.735, 0.121, 1.824], [6.966, 9.122, 0.23]], "Si": [[2.341, 3.508, 6.913], [5.886, 2.602, 10.387], [8.324, 2.07, 4.085], [2.168, 1.311, 9.251], [2.717, 4.016, 4.09], [6.094, 0.518, 4.985], [5.461, 9.091, 3.147], [8.364, 9.92, 0.437], [8.294, 3.612, 9.385], [10.09, 10.665, 8.106], [1.457, 0.674, 2.64], [8.601, 2.473, 6.491], [1.895, 6.215, 4.5], [6.998, 4.118, 2.331], [10.456, 8.055, 0.578], [6.899, 5.501, 0.255], [7.712, 0.795, 8.708], [3.219, 1.328, 5.063], [5.508, 8.288, 0.295], [10.105, 4.4, 4.135], [4.047, 9.302, 5.632], [8.922, 8.593, 8.591]], "Zr": [[8.304, 7.136, 2.92], [2.507, 8.58, 2.418], [10.201, 7.506, 5.528], [1.783, 6.138, 0.017], [5.502, 6.324, 4.834], [5.696, 8.858, 7.841], [4.45, 5.276, 1.824]]}}, "structure_relaxed_by_dft": {"cubic_cell_side_angstrom": 10.663, "positions_angstrom": {"Al": [[0.211, 7.006, 8.475], [9.633, 9.91, 3.094], [10.31, 4.67, 7.641], [1.793, 3.058, 1.262], [2.874, 6.709, 7.293], [3.539, 3.821, 9.087], [2.698, 8.796, 9.652], [4.074, 0.122, 0.658], [7.821, 5.913, 7.685], [9.88, 4.871, 1.149], [9.287, 2.216, 1.648]], "N": [[8.711, 3.738, 7.697], [7.376, 2.187, 9.614], [9.627, 6.362, 7.185], [10.056, 9.097, 7.359], [4.122, 7.855, 6.593], [6.419, 7.692, 3.508], [2.681, 2.434, 8.136], [8.949, 1.131, 7.512], [9.262, 8.895, 1.527], [5.887, 4.886, 3.347], [4.713, 9.184, 1.534], [5.736, 6.644, 0.668], [4.561, 8.495, 9.56], [1.137, 4.715, 4.185], [3.944, 8.913, 3.976], [1.996, 7.374, 8.741], [9.756, 7.727, 9.743], [8.07, 5.414, 1.595], [6.089, 3.983, 0.815], [7.708, 2.654, 2.649], [8.791, 10.173, 9.384], [9.317, 3.13, 5.048], [1.472, 8.475, 0.458], [7.618, 5.211, 9.434], [9.388, 5.995, 4.27], [7.33, 1.646, 5.42], [3.041, 3.001, 5.442], [3.476, 5.599, 4.248], [5.581, 9.935, 6.028]], "O": [[8.663, 0.703, 1.005], [3.365, 4.854, 10.516], [1.285, 7.547, 3.78], [0.95, 4.455, 0.815], [1.533, 6.696, 6.053], [7.516, 7.857, 8.129], [0.748, 0.601, 8.78], [9.307, 3.438, 0.091], [9.168, 8.688, 4.25], [10.559, 6.559, 1.263], [5.116, 3.245, 9.14], [2.982, 10.6, 5.94], [5.202, 1.375, 0.477], [6.423, 10.382, 3.544], [3.019, 3.51, 2.517], [0.448, 5.305, 9.094], [9.974, 3.801, 2.597], [0.784, 3.801, 6.736], [2.41, 2.183, 10.588], [0.591, 1.772, 1.777], [9.335, 0.893, 3.521], [3.027, 10.604, 9.724], [4.72, 1.301, 4.496], [0.737, 9.933, 2.955], [6.614, 5.943, 6.407], [3.131, 4.883, 7.566], [1.982, 1.323, 3.978], [2.987, 6.695, 1.69], [6.364, 10.661, 8.427], [2.736, 0.139, 1.812], [6.962, 9.12, 0.229]], "Si": [[2.333, 3.489, 6.903], [5.882, 2.613, 10.387], [8.319, 2.063, 4.081], [2.173, 1.303, 9.237], [2.71, 4.011, 4.085], [6.087, 0.512, 4.991], [5.455, 9.083, 3.147], [8.36, 9.922, 0.44], [8.294, 3.615, 9.387], [10.075, 0.002, 8.097], [1.451, 0.677, 2.627], [8.589, 2.482, 6.482], [1.899, 6.22, 4.49], [6.996, 4.109, 2.337], [10.459, 8.064, 0.572], [6.902, 5.506, 0.263], [7.7, 0.801, 8.707], [3.212, 1.323, 5.06], [5.502, 8.281, 0.294], [10.098, 4.403, 4.139], [4.042, 9.288, 5.632], [8.918, 8.582, 8.587]], "Zr": [[8.311, 7.142, 2.91], [2.503, 8.584, 2.416], [10.195, 7.517, 5.544], [1.788, 6.131, 0.013], [5.503, 6.313, 4.827], [5.701, 8.845, 7.846], [4.435, 5.269, 1.819]]}}, "run_times": ["melt and quench on the learned potential PET-MAD-S 1.6 (with VASP's single points, to correct its pressure), 6 runs (98 to 103 atoms): 5,332 to 8,030 s each on 4 vCPUs (AMD EPYC).", "r²SCAN+rVV10 relaxation in VASP, 6 runs (98 to 103 atoms): 193 to 439 s each on 16 vCPUs (Intel Xeon).", "r²SCAN response to a field in VASP, 4 runs (98 to 103 atoms): 731 to 1,106 s each on 16 vCPUs (AMD EPYC, Intel Xeon).", "r²SCAN+rVV10 force constants in VASP, 4 runs (98 to 103 atoms): 301 to 651 s each on 16 vCPUs (AMD EPYC).", "r²SCAN+rVV10 elastic constants in VASP, 5 runs (98 to 103 atoms): 411 to 846 s each on 16 vCPUs (Intel Xeon).", "HSE06 levels in VASP, 4 runs (98 to 103 atoms): 87 to 151 s each on 16 vCPUs (AMD EPYC, Intel Xeon).", "r²SCAN optical spectrum in VASP, 4 runs (98 to 103 atoms): 357 to 809 s each on 16 vCPUs (AMD EPYC, Intel Xeon).", "r²SCAN+rVV10 elastic constants in VASP, with no result: 752 s on 16 vCPUs (Intel Xeon)."]}